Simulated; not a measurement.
{"formula": "Sc2FeIr9", "space_group": "P4/mmm", "property": "plasma frequency and Fermi velocity", "method": {"name": "r²SCAN", "program": "The DFT code and BoltzTraP2 26.3.1", "known_error": "In our tests on 28 metals, its plasma frequencies missed the measured ones by 13% in the median and were mostly too high, most of all in the magnets Fe and FeSn, at 1.7 and 2.6 times the measured."}, "notes": ["The sums over the Fermi surface are at 300 K, without spin–orbit coupling, averaged over magnetic domains. The plasma frequency is Drude's, unscreened. All electrons are taken to have one mean free path λ, which isn't calculated. Correlations that make electrons heavier are left out.", "These are the figures of the magnetic order that is given, and can change much with that order.", "The remaining notes are on the crystal's structure and ground state.", "r²SCAN puts the magnetic metals Cr, Fe and Co too low in energy beside many of their compounds, so one that has been made can seem unstable, most of all where that element is among its competing phases.", "r²SCAN can give a metal moments that are too large, or that the real one lacks, and can choose the wrong order."], "caution": "Some of these results are doubtful; see the notes after them.", "values": {"plasma_frequency_eV": 4.16, "rms_fermi_velocity_1e5_m_per_s": 3.4, "resistivity_times_mean_free_path_1e-16_ohm_m2": 11.0, "lowest_plasma_frequency_eV": 3.74, "highest_plasma_frequency_eV": 4.36, "resistivity_times_mean_free_path_along_best_axis_1e-16_ohm_m2": 9.95, "resistivity_times_mean_free_path_along_worst_axis_1e-16_ohm_m2": 14.1}, "structure": {"cell": {"a": 3.876, "c": 11.685}, "sites": [["Sc", "2g", 0, 0, 0.3314], ["Fe", "1a", 0, 0, 0], ["Ir", "1c", 0.5, 0.5, 0], ["Ir", "2e", 0, 0.5, 0.5], ["Ir", "2h", 0.5, 0.5, 0.3309], ["Ir", "4i", 0, 0.5, 0.1577]], "relaxed_in": "r²SCAN", "starting_structure": "a calculated one from the Alexandria database"}, "ground_state": {"method": "r²SCAN", "program": "dft", "energy_above_hull_meV_per_atom": 27, "magnetic_order": "antiferromagnetic"}, "notes_on_the_results": {"notes": ["The plasma frequency is 4.36 eV in the ab plane and 3.74 along c, with a root mean square of 4.16. On their own k-mesh, these sums have 0.84 states per eV and atom at the Fermi level.", "The resistivity times λ is 9.95 × 10⁻¹⁶ Ω m² in the ab plane and 14.1 along c, with a harmonic mean of 11.0.", "A check of the slopes at some points suggests that the interpolation makes the plasma frequency about 5% too low."]}, "run_times": {"this_property": ["r²SCAN single point with band energies, 99 runs (24 atoms, 320 k-points, spin-polarised): from 58 s (bands at 49 k-points) to 5.5 min (bands at 260 k-points) on 16 vCPUs, summing to 4.1 h.", "BoltzTraP2, band interpolation and Boltzmann transport, 5 runs (24 atoms, 42 bands): from 6 s (49 irreducible k-points) to 37 s (1,865 irreducible k-points) on 4 vCPUs (Intel Xeon), summing to 66 s.", "BoltzTraP2, band interpolation and Boltzmann transport, 2 runs (24 atoms, 42 bands): 98 s (4,920 irreducible k-points) and 13 min (13,761 irreducible k-points) on 32 vCPUs (Intel Xeon).", "Together these used 73 vCPU-hours."]}}